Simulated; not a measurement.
{"material": "Pm-3m HoMg(100) on P-31c Ti₃O(0001)", "family": "joints between two conductors", "design": {"substrate": "Ti3O", "film": "HoMg", "fit": 1}, "method": "One abrupt interface between two stoichiometric slabs in vacuum, at 0 K, with the film strained to the substrate. Indices are on the axes of each space group's standard setting. Each crystal was relaxed beforehand in r²SCAN+rVV10 in VASP. The learned potential PET-MAD ranked its faces and endings, and with D3 chose the arrangement, and but for magnetic metals and some other magnets set the film's thinning and inner displacements and each slab's far face, which DFT holds as they are. r²SCAN+rVV10 in our DFT code (PAW, 480 eV, dipole correction) relaxed up to 6 Å on each side of the interface, and the same atoms of each slab alone, for up to three pairs of endings. The values are those of the pair with the highest work of separation less the cost of its two cuts, which is the potential's less what the bare slabs gain in DFT.", "check_against_measurements": {"summary": "The works were compared with published values for 30 pairs. The 6 pairs of solid elements, whose values rest on estimated surface energies, were 0.27 J/m² off (root mean square), but the 24 of a metal on a carbide, nitride or boride, mostly measured as liquid drops and then raised by 28% (the median by which the solid metals' calculated surface energies exceed their liquids' measured surface tensions), were 1.3 J/m² too high on average, and their differences hardly beat predicting none (1.15 against 1.26 J/m²). The work functions of 41 faces, nearly all of elements, were 0.31 eV off, and 0.11 eV too low on average. Works between other compounds, and the distance, are unchecked. About a fifth of the library was added after this comparison: most of its magnets, ordered alloys and semimetals, every crystal of over 24 atoms, and those with Pr, Nd or a noble gas.", "properties": {"work of separation": {"bar": "missed, with an error in a change of 1.18 J/m², against a bar of 0.45 and 1.44 for predicting no change", "least_change_taken_as_resolved": "1.45 J/m²"}, "contact potential": {"bar": "missed, with an error in a change of 0.41 eV, against a bar of 0.30 and 0.82 for predicting no change", "least_change_taken_as_resolved": "0.45 eV"}}}, "known_limit": "Where our DFT code holds a lanthanide's 4f shell in the core, it uses pslibrary's PAW files with an added f projector. That projector was set by agreement with VASP, so a repeat in VASP isn't wholly independent.", "warnings": ["The 4f electrons of Ho are held in the core, as for a trivalent atom, by pslibrary's PAW files with an added f projector that was set by agreement with VASP.", "Nothing tests how far the two crystals would react in time, or whether this interface could be grown. Other faces, endings or oxygen contents can give very different values."], "substrate": {"formula": "Ti3O", "space_group": "P-31c", "lattice_lengths_A": [5.127, 5.127, 9.462], "face": "(0001)", "cells_in_the_ending": 1, "outer_planes_before_relaxing": "Ti₃, Ti₃ at 2.2 Å", "on_the_relaxed_bare_face": "each element's outermost atom lies at a depth of 0.0 Å for Ti and 3.4 Å for O", "bare_work_function_eV": 4.69}, "film": {"formula": "HoMg", "space_group": "Pm-3m", "lattice_lengths_A": [3.764, 3.764, 3.764], "face": "(100)", "cells_in_the_ending": 1, "outer_planes_before_relaxing": "Ho, Mg at 1.9 Å", "on_the_relaxed_bare_face": "each element's outermost atom lies at a depth of 0.0 Å for Ho and 1.8 Å for Mg", "note": "The lattice lengths are the unstrained crystal's, and the bare levels the strained film's.", "bare_work_function_eV": 3.04}, "fit": "5 cells of HoMg(100) on 3 of Ti₃O(0001), with [011] along [11-20], in 68.3 Å² and 112 atoms; the film is strained by +0.1% and −3.7% in the plane and +2.6% along its normal", "values": {"work_of_separation_J_per_m2": 2.88, "shortest_distance_across_A": 2.81, "contact_potential_eV": -1.65}, "standard_errors": {}, "definitions": {"work_of_separation_J_per_m2": "The energy to part the interface into two relaxed slabs, with the film still strained.", "shortest_distance_across_A": "The shortest distance between an atom of the substrate and one of the film.", "contact_potential_eV": "The film's work function less the substrate's, on the bare faces that join."}, "search": ["the learned potential PET-MAD, with D3's dispersion, relaxed 48 placings of 6 pairs of endings, and has a work of separation of 2.99 J/m² for this one", "Ti₃O ends, before relaxing and in one cell of its face, in Ti₃, Ti₃ at 2.2 Å", "HoMg ends, before relaxing and in one cell of its face, in Ho, Mg at 1.9 Å", "the potential has no spin, and was given Y in place of Ho"], "other_endings": ["in the same DFT with Ti₃O ending in O, Ti₃ at 1.3 Å (the cut goes through a plane of O₂, and leaves it partly filled, with O), which ranks 0.11 J/m² behind: contact potential −1.06 eV and work of separation 2.63 J/m², with a bare work function of 4.10 eV for Ti₃O and Ho–O nearest across (its joined cell's furthest atom, of O, moved 0.33 Å)", "in the same DFT with Ti₃O ending in O₂, Ti₃ at 1.3 Å, which ranks 0.22 J/m² behind: contact potential −1.59 eV and work of separation 2.65 J/m², with a bare work function of 4.63 eV for Ti₃O and Ho–O nearest across (its joined cell's furthest atom, of Ho, moved 0.32 Å)"], "bonding": "shortest distance across 2.81 Å (Ho–Ti, the film's atom first); contacts within 1.17 times their covalent radii and 0.7 Å of both atoms' shortest: Ho–Ti 20.5 per nm² at 2.81–3.47 Å", "structure": {"cell_A": [[5.127, 0.0, 0.0], [-2.563, 13.32, 0.0], [0.0, 0.0, 43.2]], "symbols": "O O Ti Ti Ti Ti Ti Ti O O Ti Ti Ti Ti Ti Ti O O Ti Ti Ti Ti Ti Ti O O Ti Ti Ti Ti Ti Ti O O Ti Ti Ti Ti Ti Ti O O Ti Ti Ti Ti Ti Ti O O Ti Ti Ti Ti Ti Ti O O Ti Ti Ti Ti Ti Ti O O Ti Ti Ti Ti Ti Ti Mg Ho Mg Ho Mg Ho Mg Ho Mg Ho Mg Ho Mg Ho Mg Ho Mg Ho Mg Ho Mg Ho Mg Ho Mg Ho Mg Ho Mg Ho Mg Ho Mg Ho Mg Ho Mg Ho Mg Ho", "substrate_atoms": 72, "positions_from_the_learned_potential_A": [[2.56, 13.32, 7.05], [2.56, 1.48, 7.05], [3.34, 2.96, 8.0], [3.45, 0.07, 8.0], [0.89, 1.42, 8.0], [4.3, 1.48, 10.26], [4.26, 4.42, 10.26], [1.7, 2.98, 10.26], [2.56, 13.32, 11.49], [0.0, 2.96, 11.5], [0.83, 1.48, 12.75], [0.87, 4.41, 12.75], [3.43, 2.98, 12.75], [1.74, 2.96, 14.96], [1.69, 0.02, 14.97], [4.25, 1.44, 14.96], [2.54, 13.31, 16.24], [2.57, 1.47, 16.21], [3.43, 2.97, 17.39], [3.4, 0.02, 17.52], [0.87, 1.44, 17.44], [4.29, 1.54, 19.61], [4.29, 4.35, 19.66], [1.77, 2.96, 19.51], [2.56, 4.44, 7.05], [-0.01, 5.92, 7.05], [0.78, 7.4, 8.0], [0.89, 4.51, 8.0], [3.45, 5.86, 8.0], [1.73, 5.92, 10.26], [1.7, 8.86, 10.26], [-0.87, 7.42, 10.26], [2.56, 4.44, 11.49], [2.56, 7.4, 11.5], [3.39, 5.92, 12.75], [-1.7, 8.85, 12.75], [0.87, 7.42, 12.75], [-0.82, 7.4, 14.96], [4.26, 4.48, 14.96], [1.69, 5.9, 14.97], [2.57, 4.46, 16.22], [-0.02, 5.93, 16.24], [0.82, 7.39, 17.49], [0.87, 4.48, 17.45], [3.4, 5.91, 17.53], [1.53, 5.9, 19.89], [1.76, 8.89, 19.56], [-0.88, 7.48, 19.75], [-0.0, 8.88, 7.05], [2.56, 10.36, 7.05], [-1.78, 11.84, 8.0], [-1.68, 8.95, 8.0], [0.89, 10.3, 8.0], [-0.83, 10.36, 10.26], [-0.87, 13.3, 10.26], [1.7, 11.86, 10.26], [-0.0, 8.88, 11.49], [0.0, 11.84, 11.5], [0.83, 10.36, 12.75], [0.87, 13.29, 12.75], [-1.69, 11.86, 12.75], [1.74, 11.84, 14.97], [1.7, 8.9, 14.96], [-0.87, 10.34, 14.96], [0.02, 8.87, 16.2], [2.58, 10.37, 16.21], [-1.75, 11.86, 17.5], [-1.67, 8.91, 17.42], [0.89, 10.33, 17.43], [-0.81, 10.35, 19.57], [1.55, 0.02, 19.88], [1.65, 11.79, 19.78], [-1.45, 8.39, 36.15], [1.12, 8.39, 34.12], [-1.45, 8.39, 32.15], [1.12, 8.39, 30.2], [-1.45, 8.39, 28.27], [1.11, 8.39, 26.32], [-1.45, 8.39, 24.39], [1.09, 8.38, 22.33], [1.12, 0.4, 36.15], [3.68, 0.4, 34.12], [1.12, 0.4, 32.15], [3.68, 0.4, 30.2], [1.12, 0.4, 28.27], [3.68, 0.4, 26.32], [1.12, 0.4, 24.35], [3.67, 0.38, 22.32], [1.12, 11.05, 36.15], [-1.45, 11.05, 34.12], [1.12, 11.06, 32.15], [-1.45, 11.06, 30.2], [1.12, 11.06, 28.27], [-1.45, 11.06, 26.32], [1.11, 11.06, 24.38], [-1.47, 11.06, 22.33], [1.12, 5.73, 36.15], [3.68, 5.73, 34.12], [1.12, 5.73, 32.15], [3.68, 5.73, 30.2], [1.12, 5.73, 28.27], [3.67, 5.73, 26.32], [1.1, 5.72, 24.36], [3.64, 5.76, 22.33], [3.68, 3.06, 36.15], [1.12, 3.06, 34.12], [3.68, 3.06, 32.15], [1.12, 3.06, 30.2], [3.68, 3.06, 28.27], [1.12, 3.06, 26.31], [3.69, 3.07, 24.37], [1.1, 3.08, 22.28]], "relaxed_positions_A": [[2.56, 13.32, 7.05], [2.56, 1.48, 7.05], [3.34, 2.96, 8.0], [3.45, 0.07, 8.0], [0.89, 1.42, 8.0], [4.3, 1.48, 10.26], [4.26, 4.42, 10.26], [1.7, 2.98, 10.26], [2.56, 13.32, 11.49], [0.0, 2.96, 11.5], [0.83, 1.48, 12.75], [0.87, 4.41, 12.75], [3.43, 2.98, 12.75], [1.74, 2.96, 14.97], [1.7, 0.02, 14.98], [4.26, 1.44, 14.97], [2.55, 13.32, 16.24], [2.58, 1.47, 16.22], [3.44, 2.96, 17.41], [3.42, 0.02, 17.54], [0.88, 1.45, 17.46], [4.31, 1.54, 19.64], [4.31, 4.35, 19.67], [1.77, 2.96, 19.53], [2.56, 4.44, 7.05], [-0.01, 5.92, 7.05], [0.78, 7.4, 8.0], [0.89, 4.51, 8.0], [3.45, 5.86, 8.0], [1.73, 5.92, 10.26], [1.7, 8.86, 10.26], [-0.87, 7.42, 10.26], [2.56, 4.44, 11.49], [2.56, 7.4, 11.5], [3.39, 5.92, 12.75], [-1.7, 8.85, 12.75], [0.87, 7.42, 12.75], [-0.83, 7.39, 14.98], [4.26, 4.48, 14.97], [1.69, 5.9, 14.99], [2.58, 4.45, 16.22], [-0.02, 5.92, 16.24], [0.82, 7.39, 17.49], [0.88, 4.48, 17.47], [3.42, 5.89, 17.55], [1.52, 5.93, 19.85], [1.75, 8.87, 19.58], [-0.88, 7.49, 19.75], [-0.0, 8.88, 7.05], [2.56, 10.36, 7.05], [-1.78, 11.84, 8.0], [-1.68, 8.95, 8.0], [0.89, 10.3, 8.0], [-0.83, 10.36, 10.26], [-0.87, 13.3, 10.26], [1.7, 11.86, 10.26], [-0.0, 8.88, 11.49], [0.0, 11.84, 11.5], [0.83, 10.36, 12.75], [0.87, 13.29, 12.75], [-1.69, 11.86, 12.75], [1.74, 11.84, 14.97], [1.69, 8.91, 14.96], [-0.87, 10.34, 14.96], [0.01, 8.88, 16.21], [2.57, 10.36, 16.21], [-1.75, 11.85, 17.5], [-1.68, 8.91, 17.45], [0.88, 10.34, 17.46], [-0.84, 10.37, 19.59], [1.56, -0.0, 19.83], [1.65, 11.77, 19.79], [-1.45, 8.39, 35.97], [1.11, 8.39, 33.94], [-1.45, 8.39, 31.97], [1.11, 8.39, 30.02], [-1.45, 8.39, 28.09], [1.11, 8.38, 26.21], [-1.45, 8.4, 24.33], [1.09, 8.34, 22.32], [1.11, 0.39, 35.97], [3.67, 0.39, 33.94], [1.11, 0.4, 31.97], [3.67, 0.4, 30.02], [1.11, 0.4, 28.09], [3.66, 0.4, 26.21], [1.09, 0.42, 24.32], [3.62, 0.36, 22.31], [1.11, 11.05, 35.97], [-1.45, 11.05, 33.94], [1.11, 11.05, 31.97], [-1.45, 11.05, 30.02], [1.11, 11.05, 28.09], [-1.46, 11.06, 26.21], [1.1, 11.04, 24.33], [-1.49, 11.09, 22.32], [1.11, 5.72, 35.97], [3.67, 5.72, 33.94], [1.11, 5.72, 31.97], [3.67, 5.72, 30.02], [1.11, 5.72, 28.09], [3.66, 5.72, 26.21], [1.09, 5.71, 24.31], [3.63, 5.75, 22.3], [3.68, 3.06, 35.97], [1.11, 3.06, 33.94], [3.68, 3.06, 31.97], [1.11, 3.06, 30.02], [3.67, 3.06, 28.09], [1.12, 3.06, 26.21], [3.68, 3.06, 24.32], [1.11, 3.07, 22.26]], "largest_force_eV_per_A": 0.022}, "run_times": ["structure search with the learned potential PET-MAD and D3 (112 atoms): 210 s on 16 vCPUs (AMD EPYC).", "r²SCAN+rVV10 relaxation of a slab in our DFT code, 7 runs (40 to 112 atoms): 101 to 504 s each on 16 vCPUs (AMD EPYC, Intel Xeon).", "r²SCAN+rVV10 single point of a slab in our DFT code, 7 runs (40 to 112 atoms): 99 to 826 s each on 16 vCPUs (AMD EPYC, Intel Xeon)."]}